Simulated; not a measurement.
{"formula": "Sc4O3N", "space_group": "Pm-3m", "property": "plasma frequency and Fermi velocity", "method": {"name": "r²SCAN", "program": "The DFT code and BoltzTraP2 26.3.1", "known_error": "In our tests on 28 metals, its plasma frequencies missed the measured ones by 13% in the median and were mostly too high, most of all in the magnets Fe and FeSn, at 1.7 and 2.6 times the measured."}, "notes": ["BoltzTraP2 interpolated the bands from 110 irreducible k-points. The sums over the Fermi surface are at 300 K, without spin–orbit coupling. The plasma frequency is Drude's, unscreened. All electrons are taken to have one mean free path λ, which isn't calculated. Correlations that make electrons heavier are left out."], "structure": {"cell": {"a": 4.453}, "sites": [["Sc", "1a", 0, 0, 0], ["Sc", "3c", 0, 0.5, 0.5], ["O", "3d", 0.5, 0, 0], ["N", "1b", 0.5, 0.5, 0.5]], "relaxed_in": "r²SCAN", "starting_structure": "a calculated one from the Alexandria database"}, "values": {"plasma_frequency_eV": 6.36, "rms_fermi_velocity_1e5_m_per_s": 7.2, "resistivity_times_mean_free_path_1e-16_ohm_m2": 8.89}, "ground_state": {"method": "r²SCAN", "program": "dft", "energy_above_hull_meV_per_atom": 46, "magnetic_order": "none"}, "notes_on_the_results": {"notes": ["On their own k-mesh, these sums have 0.33 states per eV and atom at the Fermi level."]}, "run_times": {"this_property": ["r²SCAN single point with band energies, 2 runs (8 atoms, 500 k-points): 7 s (bands at 44 k-points) and 10 s (bands at 110 k-points) on 4 vCPUs (AMD EPYC).", "r²SCAN single point with band energies (8 atoms, 500 k-points, bands at 320 k-points): 6 s on 16 vCPUs (AMD EPYC).", "BoltzTraP2, band interpolation and Boltzmann transport, 2 runs (8 atoms, 6 bands): 11 s (44 irreducible k-points) and 11 s (110 irreducible k-points) on 4 vCPUs (AMD EPYC).", "Together these used 4.2 vCPU-minutes."]}}